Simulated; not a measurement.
{"formula": "C7H7NO5S", "space_group": "P-1", "property": "relaxed structure and formation energy", "method": {"name": "r²SCAN+rVV10", "program": "dft", "known_error": "On molecular and organic crystals with hydrogen in our tests, none with a Hubbard U, it put 14 formation energies 0.1 eV per atom below their measured enthalpies, and made volumes 5% too small, on average. Its competing phases and elements may have used any of our builds. Put on one zero, their energies agreed within 0.13 meV per atom in nine of ten, but about one magnetic run in fifty ended in another state."}, "notes": ["The hull is built from a list of measured and predicted phases of these elements, in the same method. Most of those were relaxed by a learned potential and then loosely by DFT, which in a few left the potential's cell as it was.", "The formation energy leaves out zero-point energy, which matters with so much hydrogen.", "The cohesive energy is relative to free atoms, and not to free molecules.", "An organic compound can lie far above the hull and still keep, since its bonds change only over high barriers.", "The groups are judged by their atoms' distances, and leave out bonds to metals.", "A label such as C1 counts that element's sites, in the structure's order.", "The formation energy is relative to graphite, H₂ molecules, O₂ molecules, N₂ molecules and orthorhombic S₈.", "Our list of phases has no other structure of this formula, so none was compared.", "In a crystal of molecules, the gap in r²SCAN+rVV10 was typically 35 to 45% narrower than by G₀W₀ in our tests."], "values": {"formation_energy_eV_per_atom": -0.317, "energy_above_hull_meV_per_atom": 394, "cohesive_energy_eV_per_atom": 4.72, "band_gap_eV": 2.93, "gap_is_direct": true, "least_direct_gap_eV": 2.93, "density_g_per_cm3": 1.73, "volume_Å3_per_atom": 9.95, "magnetic_order": "none", "covalent_groups_of_non_metals_per_formula_unit": {"C7H7NO5S": 1}, "dimensions_of_bonding": 0, "is_polar": false, "nearest_neighbours_Å": {"C–H": 1.08, "O–N": 1.22, "C–C": 1.38, "C–O": 1.4, "O–S": 1.43}, "neighbours": {"C1": "2 C at 1.38 and 1.39 Å and 1 O at 1.40 Å", "C2, C3, C5 and C6": "1 H at 1.08 Å and 2 C at 1.38 to 1.39 Å (C–C–C 117 to 121°)", "C4": "2 C at 1.39 Å and 1 N at 1.46 Å", "C7": "3 H at 1.09 Å and 1 S at 1.75 Å", "H1, H2, H3, H4, H5, H6 and H7": "1 C at 1.08 to 1.09 Å", "O1": "1 C at 1.40 Å and 1 S at 1.62 Å (C–O–S 118°)", "O2 and O3": "1 S at 1.43 Å", "O4 and O5": "1 N at 1.22 to 1.23 Å", "N": "2 O at 1.22 and 1.23 Å (124° apart) and 1 C at 1.46 Å", "S": "3 O (2 at 1.43 and 1 at 1.62 Å, the nearest two 120° apart) and 1 C at 1.75 Å"}, "lowest_mixture_of_other_formulas": [{"formula": "NH4HCO3", "space_group": "Pccn", "share_of_atoms": 0.476, "formation_energy_eV_per_atom": -0.965, "structure_is_from": "the Materials Project"}, {"formula": "C", "share_of_atoms": 0.262}, {"formula": "H2O", "space_group": "R-3", "share_of_atoms": 0.143, "formation_energy_eV_per_atom": -1.067, "structure_is_from": "the Materials Project"}, {"formula": "CO2", "space_group": "Pa-3", "share_of_atoms": 0.071, "formation_energy_eV_per_atom": -1.384, "structure_is_from": "the Materials Project"}, {"formula": "S", "share_of_atoms": 0.048}], "energy_above_that_mixture_meV_per_atom": 394}, "measured": ["Measured at 130 K: a = 6.620 Å, b = 8.012 Å, c = 9.370 Å, α = 77.77°, β = 70.90° and γ = 70.22° (Denehy et al., Inorganic chemistry, 2007; COD 4339515). The relaxed volume is 4.8% smaller. In the measured cell, the relaxed fractional coordinates put every atom but H within 0.13 Å of its measured place, and every H within 0.22 Å. A measured place of H is often rough, above all where it was found with X-rays, which hardly see H and put it too near the atom that it is bonded to.", "Measured: volume 10.45 Å³/atom (130 K, diffraction)."], "structure": {"cell": {"a": 6.391, "b": 8.002, "c": 9.17, "alpha": 77.97, "beta": 72.13, "gamma": 70.62}, "sites": [["C", "2i", 0.1616, 0.2588, 0.2287], ["C", "2i", 0.1861, 0.1333, 0.1366], ["C", "2i", 0.2022, 0.4225, 0.1675], ["C", "2i", 0.2565, 0.1771, 0.9781], ["C", "2i", 0.2692, 0.4617, 0.0079], ["C", "2i", 0.2991, 0.3389, 0.9113], ["C", "2i", 0.3172, 0.799, 0.5756], ["H", "2i", 0.1562, 0.0057, 0.1864], ["H", "2i", 0.1795, 0.5179, 0.2433], ["H", "2i", 0.2614, 0.9422, 0.543], ["H", "2i", 0.2975, 0.5903, 0.9596], ["H", "2i", 0.2895, 0.7684, 0.7004], ["H", "2i", 0.3509, 0.3669, 0.7872], ["H", "2i", 0.4967, 0.742, 0.5174], ["O", "2i", 0.1029, 0.2127, 0.3886], ["O", "2i", 0.1517, 0.7633, 0.3578], ["O", "2i", 0.2205, 0.5102, 0.562], ["O", "2i", 0.2491, 0.9036, 0.938], ["O", "2i", 0.3565, 0.0838, 0.7382], ["N", "2i", 0.2887, 0.046, 0.8776], ["S", "2i", 0.1579, 0.6988, 0.5147]], "relaxed_in": "r²SCAN+rVV10", "before_relaxation": {"source": "a measured one from the Crystallography Open Database", "space_group": "P-1", "cell": {"a": 6.62, "b": 8.012, "c": 9.37, "alpha": 77.77, "beta": 70.9, "gamma": 70.22}, "sites": [["C", "2i", 0.1524, 0.2581, 0.23], ["C", "2i", 0.1794, 0.1319, 0.1407], ["C", "2i", 0.1953, 0.4196, 0.1704], ["C", "2i", 0.2519, 0.1744, 0.985], ["C", "2i", 0.2665, 0.4564, 0.0134], ["C", "2i", 0.2962, 0.3341, 0.9189], ["C", "2i", 0.3177, 0.8019, 0.5723], ["H", "2i", 0.1497, 0.0212, 0.1838], ["H", "2i", 0.1766, 0.5035, 0.2351], ["H", "2i", 0.266, 0.9311, 0.5445], ["H", "2i", 0.2951, 0.5675, 0.9705], ["H", "2i", 0.2949, 0.7769, 0.6826], ["H", "2i", 0.3458, 0.3591, 0.8116], ["H", "2i", 0.477, 0.7566, 0.5204], ["O", "2i", 0.0873, 0.2136, 0.3893], ["O", "2i", 0.1668, 0.7544, 0.3637], ["O", "2i", 0.2277, 0.5111, 0.5686], ["O", "2i", 0.249, 0.9, 0.945], ["O", "2i", 0.3444, 0.0823, 0.7486], ["N", "2i", 0.283, 0.0434, 0.8859], ["S", "2i", 0.1664, 0.6969, 0.518]]}}, "notes_on_the_results": {"notes": ["DFT reaches this structure both by itself and after a learned potential has taken the relaxation's first steps. No distortion of lower symmetry was looked for, except any that an order of spins or orbitals brings, so the crystal may be unstable against one.", "The strongest bonds, judged by their lengths, form separate C₇H₇O₅NS groups, and the shortest contact between those is H–O at 2.23 Å. Between atoms other than H it is O–O at 3.01 Å.", "No moments survive from a start with parallel spins.", "The band gap is direct, at the zone-boundary point k = (0, 0.5, 0). Here k is in the reciprocal axes of the conventional cell."]}, "run_times": {"relaxation_and_ground_state": ["The learned potential PET-MAD, first guess at the structure, which DFT may not use (42 atoms): 50 s on 4 vCPUs (AMD EPYC).", "r²SCAN+rVV10 single point, 2 runs (42 atoms, 24 k-points, spin-polarised): 8 to 10 s each on 16 vCPUs (AMD EPYC).", "r²SCAN+rVV10 relaxation, 4 runs (42 atoms): from 11 s (24 k-points, 2 steps) to 35 s (24 k-points, 17 steps) on 16 vCPUs (AMD EPYC), summing to 84 s.", "r²SCAN+rVV10 single point with band energies, 3 runs (42 atoms, 24 k-points): from 11 s (bands at 15 k-points) to 19 s (bands at 116 k-points) on 16 vCPUs (AMD EPYC), summing to 42 s.", "Together these used 42 vCPU-minutes."]}}